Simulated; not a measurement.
{"film": "amorphous In–Ga–Zn oxide (In:Ga:Zn = 1:2:1)", "defect": "one added H", "method": "Plane-wave PAW DFT in VASP 6.6.1, with the potentials In_d, Ga_d_GW, Zn, O and H, at 450 eV, in a periodic amorphous cell of about 72 metal atoms, made self-consistent at the one k-point (¼, ¼, ¼). Each run begins with a rough one in PBEsol, which in a charged cell gives a BRMIX warning, as it starts from neutral atoms. Every run is a single point at a structure that r²SCAN relaxed in our DFT code, in a cell that a learned potential had quenched. A defect's structure is a minimum from a search about one site. It needn't be the lowest there, nor its charge the stable one. The cell has one defect for about 100 O, and a uniform background cancels any charge. Its O are matched to the perfect film's by the least movement, which also names any vacant site, and a distance from the defect is from the nearest of that site and its H. r²SCAN and LAK are meta-GGAs, and HSE06 is a screened hybrid. A shift is a core electron's binding energy, as XPS sees it, less its element's mean in the perfect cell. An initial-state shift has no hole, and is that of the depth of r²SCAN's 1s level, for the metals too. A shift with the hole comes from the cost in total energy of taking an electron from one atom's O 1s, In 3d, Ga 2p or Zn 2p shell and out of the cell, while the valence electrons relax, without spin, and the atoms and the other core electrons are held. That cost less the 1s level's depth is set against its mean over eight O, or two atoms of that metal, drawn at random from the perfect cell, and the difference is added to the initial-state shift. A defect's cell is aligned with the perfect one on the levels of the half of the atoms that lie furthest from the defect. The atoms described are any hydroxyl's O, the nearest metal to any H on metal and, where electrons are trapped, the nearby metal or pair of metals whose spheres gain most s electrons in r²SCAN. Beside an H, those must also match the metals that hold the electrons in our DFT code. If that leaves no O or no metal, the most changed one is added, which is that within 4 Å whose 1s level the defect moves most, up or down. In, Ga and Zn count as bonded to O within 2.65, 2.35 and 2.5 Å, and to H within 2.45, 2.2 and 2.25, and H to O within 1.3.", "film's_making": "The film is modelled by 8 cubic, periodic and stoichiometric cells of 171 atoms, with no surface and no hydrogen of their own. A learned potential cooled each from a melt, at 10 K/ps from 1,900 to 700 K, at no pressure. r²SCAN relaxed the cells to zero pressure, though a cube keeps a shear stress of about 1 GPa, and aged them: it put a vacancy (neutral, and +2) or a proton at each O, or a hydride beside each metal atom, relaxed, undid that and relaxed again, and kept any form that was over 0.04 eV lower with no O–O or metal–metal bond. A wider search can still find lower ones. A sputtered or ALD film isn't made so, and its structure may differ.", "known_errors": "An initial-state shift can have the wrong sign beside a defect: in our first 450 or so defects, r²SCAN's hole added 0.4 to 1.0 eV at a hydroxyl, and took 0.3 to 1.0 eV from a metal with trapped electrons, 0.2 ± 0.1 from a hydride's metal and 0.1 ± 0.2 from an O beside a vacancy. Beside a charged defect that was alone, with no free carriers, the shifts would be roughly 0.2 eV higher for each positive charge and lower for each negative one, which can be 100% of them, and that isn't added. The few drawn atoms leave the zero of the shifts with a hole unsure by about 0.04 eV, or 8% of a shift of 0.5 eV. In five defects' cells, a cutoff of 600 eV or four k-points moved r²SCAN's shifts by at most 0.01 eV, or 2% of their mean size. Between gases, such shifts were within about 5% of those of PySCF with all electrons, though each metal had only two or three gases. No larger cell was tried, and no second code has repeated a film.", "lab_check": "Against hydroxyls' measured O 1s shifts in eight crystalline hydroxides and oxyhydroxides, r²SCAN's were 14% (0.16 eV) off on average, mostly too small, which passes our bar of 25%. LAK's and HSE06's were 12% off. In amorphous InGaZnO₄, ZnGa₂O₄ and ZnAl₂O₄, seven separations of O 1s from a metal's line, less the same in that metal's own oxide, were 92% (0.23 eV) off in r²SCAN, which misses that bar, though the sources themselves scatter by 0.1 to 0.3 eV. The shifts of metal–metal bonds in GaSe and InSe had the right sign and were 33% too small, but are too few for a test. No shift at a vacancy or a hydride was checked.", "series": "XPS shifts: added H atoms in amorphous In–Ga–Zn oxide (In:Ga:Zn = 1:2:1)", "cell": {"name": "cell 7, site 89", "atoms_with_no_defect": "In18 Ga36 Zn18 O99", "side_Å": 12.81, "film's_density_g/cm³": 5.66}, "charge": "+1", "hydrogen_is": "a hydroxyl", "atoms_within_4_Å_of_the_defect_or_described_below,_by_their_numbers_in_this_cell,_xyz_in_Å": "H 171: 0.00 0.00 0.00; O 168: -0.40 0.74 -0.49; O 91: -0.38 -2.16 0.97; In 12: -1.08 -0.05 -2.39; Zn 71: -2.02 1.57 0.85; O 129: 2.33 -0.78 1.37; O 148: -2.70 -0.24 0.77; In 9: 0.70 2.72 -0.44; Zn 63: 2.76 0.76 0.18; In 10: -1.57 -0.94 2.34; O 160: 2.18 1.43 -1.53; Zn 59: -1.98 -2.54 -0.13; O 89: 0.76 -0.60 -3.17; O 92: -1.44 -2.21 -2.01; O 164: -0.64 3.12 1.14; O 100: 2.24 2.37 1.15; Zn 54: 0.21 -3.05 -1.63; O 144: -1.62 1.18 2.85; O 109: -3.16 0.15 -1.86; O 96: 1.94 -3.04 -0.85; Zn 61: 1.53 -1.60 2.99; Ga 28: 2.43 0.06 -2.86; Ga 53: 2.78 -2.47 0.61; O 120: -0.31 3.13 -2.23", "atoms": [{"line": "O 1s of atom 168", "is": "a hydroxyl's O", "neighbours_(and_how_many_O_each_metal_has)": "In at 2.17 Å (5 O), In at 2.26 Å (6 O), Zn at 2.26 Å (5 O); H at 0.971 Å", "from_the_defect_Å": 0.97, "in_the_perfect_film": "Zn at 1.97 Å (5 O), In at 2.06 Å (5 O), In at 2.12 Å (6 O)", "moved_from_there_Å": 0.24, "initial-state_shift_in_r²SCAN_eV": 1.0, "of_which_the_change_from_the_perfect_film_eV": 1.59, "shift_with_the_hole_eV": {"r²SCAN": 1.55, "LAK": 1.68, "HSE06": 1.59}}, {"line": "Zn 2p of atom 71", "is": "the most changed metal within 4 Å", "neighbours": "O at 1.93, 1.93, 2.07, 2.09 and 2.26 Å; nearest metal Ga at 2.93 Å", "from_the_defect_Å": 2.7, "in_the_perfect_film": "O at 1.93, 1.97, 1.97, 2.13 and 2.30 Å; nearest metal In at 2.89 Å", "moved_from_there_Å": 0.1, "initial-state_shift_in_r²SCAN_eV": -0.28, "of_which_the_change_from_the_perfect_film_eV": 0.45, "shift_with_the_hole_eV": {"r²SCAN": -0.11, "LAK": -0.12, "HSE06": -0.09}}], "other_atoms_within_4_Å": {"columns": "the atom (and its neighbours), its distance from the defect in Å, its initial-state shift in r²SCAN, and the change in that from the perfect film, in eV", "rows": ["O 91 (InGaZn) 2.40 0.03 -0.02", "In 12 (5 O) 2.63 0.36 0.28", "O 129 (GaZn3) 2.82 0.36 0.04", "O 148 (InGaZn) 2.82 -0.41 0.21", "In 9 (6 O) 2.84 -0.17 0.20", "Zn 63 (4 O) 2.87 -0.10 0.03", "In 10 (5 O) 2.97 -0.05 0.00", "O 160 (InGaZn2) 3.02 0.24 0.06", "Zn 59 (4 O) 3.23 0.12 -0.09", "O 89 (In2Ga) 3.31 0.00 0.04", "O 92 (InGaZn2) 3.32 0.56 0.12", "O 164 (In2GaZn) 3.38 -0.11 0.31", "O 100 (InGa2Zn) 3.46 -0.10 -0.06", "Zn 54 (4 O) 3.47 -0.02 0.05", "O 144 (In3Zn) 3.49 0.01 0.14", "O 109 (InGa2) 3.67 -0.12 0.13", "O 96 (Ga2Zn) 3.70 0.26 0.04", "Zn 61 (4 O) 3.72 0.25 0.03", "Ga 28 (4 O) 3.75 -0.10 0.00", "Ga 53 (4 O) 3.77 -0.07 0.00", "O 120 (InGaZn) 3.85 -0.04 0.12"]}, "initial-state_shifts_in_r²SCAN_of_the_cell's_98_O_other_than_a_hydroxyl's": {"mean_change_from_the_perfect_film_of_the_12_within_4_Å_eV": 0.09, "greatest_eV": {"here": 0.82, "at_the_same_sites_in_the_perfect_film": 0.83}, "number_over_+0.8_eV": {"here": 2, "at_the_same_sites_in_the_perfect_film": 3}}, "rough_addition_to_the_shifts_beside_the_defect_if_it_were_alone,_with_no_background_or_free_carriers,_as_a_point_charge_in_the_film's_calculated_static_permittivity_eV": 0.21, "mean_seconds_for_one_hole_on_16_vCPUs,_with_the_last_two_starting_from_r²SCAN's_orbitals": {"the start in PBEsol": 328, "r²SCAN": 550, "LAK": 606, "HSE06": 3488}, "run_times": ["r²SCAN ground state, with core levels and field gradients, in VASP, 2 runs (171 to 172 atoms): 662 to 811 s each on 16 vCPUs (AMD EPYC).", "single points with a core hole in r²SCAN, then LAK, then HSE06, in VASP, 2 runs (172 atoms): 4,100 to 5,845 s each on 16 vCPUs (AMD EPYC).", "LAK ground state, with core levels and field gradients, in VASP (172 atoms): 789 s on 16 vCPUs (AMD EPYC).", "HSE06 ground state, with core levels and field gradients, in VASP (172 atoms): 2,515 s on 16 vCPUs (AMD EPYC)."]}